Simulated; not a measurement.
{"formula": "Rb3La3ZrTe8", "space_group": "R-3m", "property": "electric field gradients and quadrupole couplings", "method": {"name": "r²SCAN+rVV10", "program": "dft", "known_error": "In our tests on 74 crystals, 83 quadrupole couplings of various elements lay typically 10% from the measured ones, and within 25% four times in five, though small ones can be far off."}, "notes": ["The gradients are for atoms at rest. Vzz is the tensor's principal value of largest size. A coupling is the size of eQVzz/h, for the isotope's tabulated quadrupole moment Q (Stone, IAEA, INDC(NDS)-0833, 2021). A site's number counts its element's sites in the structure's order.", "Spin–orbit coupling is left out, which can move the gradients at and beside Te. In our tests it moved some heavy elements' by next to nothing, and Bi's in Bi₂Se₃ by over half.", "The remaining notes are on the crystal's structure and ground state.", "The gap in r²SCAN+rVV10 is typically 20 to 30% too narrow, by our tests.", "With spin–orbit coupling a gap in r²SCAN+rVV10 is usually too narrow, so it needn't be nearer the real one than the gap without."], "values": {"sites": {"Rb": {"Vzz_1e21_V_per_m2": -3.12, "asymmetry": 0.05, "isotope": "87Rb", "quadrupole_coupling_size_MHz": 10.1, "highest_NQR_line_MHz": 5.03}, "La": {"Vzz_1e21_V_per_m2": 3.16, "asymmetry": 0.12, "Vzz_axis": "at 89° to its shortest bond (to Te)", "isotope": "139La", "quadrupole_coupling_size_MHz": 15.7, "highest_NQR_line_MHz": 3.36}, "Zr": {"Vzz_1e21_V_per_m2": -0.59, "asymmetry": 0.0, "isotope": "91Zr", "quadrupole_coupling_size_MHz": 2.5, "highest_NQR_line_MHz": 0.75}, "Te1": {"Vzz_1e21_V_per_m2": 3.12, "asymmetry": 0.0}, "Te2": {"Vzz_1e21_V_per_m2": 9.17, "asymmetry": 0.23}}}, "structure": {"cell": {"a": 9.142, "c": 25.775}, "sites": [["Rb", "9d", 0.5, 0, 0.5], ["La", "9e", 0.5, 0, 0], ["Zr", "3a", 0, 0, 0], ["Te", "6c", 0, 0, 0.2626], ["Te", "18h", 0.1537, 0.8463, 0.0658]], "relaxed_in": "r²SCAN+rVV10", "starting_structure": "a calculated one from the Alexandria database"}, "ground_state": {"method": "r²SCAN+rVV10", "program": "dft", "energy_above_hull_meV_per_atom": 43, "magnetic_order": "none"}, "notes_on_the_results": {"notes": ["Among the atoms of La, Vzz lies along 3 different directions."]}, "run_times": {"this_property": ["r²SCAN+rVV10 single point with electric field gradients (15 atoms, 4×4×4 k-mesh): 63 s on 4 vCPUs (Intel Xeon)."]}}